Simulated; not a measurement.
{"formula": "AcInTeO6", "space_group": "P-31c", "property": "effective masses", "method": {"name": "r²SCAN without spin–orbit coupling or phonons, as the bare bands' conductivity masses, averaged over each edge's carriers at 300 K", "program": "The DFT code and BoltzTraP2 26.3.1"}, "notes": ["A carrier's mass is the harmonic mean over directions.", "The distance to the next band is the least at one k-point, among the states within 0.1 eV of the edge.", "Spin–orbit coupling on its heavy atoms can change the masses markedly.", "Coordinates of k are in the reciprocal axes of the conventional cell.", "The remaining notes are on the crystal's structure and ground state.", "The gap in r²SCAN is typically 20 to 30% too narrow, by our tests."], "caution": "Some of these results are doubtful; see the notes after them.", "values": {"electron_mass_mₑ": 0.42, "electron_masses_by_direction_mₑ": {"in the ab plane": 0.4, "along c": 0.46}, "electron_density_of_states_mass_mₑ": 0.41, "effective_density_of_conduction_states_at_300_K_per_cm3": 6.6e+18, "conduction_bottom_at": "Γ", "distance_to_the_next_conduction_band_eV": 1.01, "hole_mass_mₑ": 4.4, "hole_masses_by_direction_mₑ": {"in the ab plane": 5.6, "along c": 3.0}, "hole_density_of_states_mass_mₑ": 13, "effective_density_of_valence_states_at_300_K_per_cm3": 1.1e+21, "valence_top_at": "near k = (0.15, 0.15, 0.3)", "distance_to_the_next_valence_band_eV": 0.0}, "structure": {"cell": {"a": 5.437, "c": 10.62}, "sites": [["In", "2c", "1/3", "2/3", 0.25], ["Ac", "2b", 0, 0, 0], ["Te", "2d", "2/3", "1/3", 0.25], ["O", "12i", 0.0318, 0.3865, 0.6455]], "relaxed_in": "r²SCAN", "starting_structure": "a calculated one from the Alexandria database"}, "ground_state": {"method": "r²SCAN", "program": "dft", "energy_above_hull_meV_per_atom": 0, "magnetic_order": "none"}, "notes_on_the_results": {"notes": ["With spin–orbit coupling the valence top is at Γ, so the holes' masses may differ from these."], "on_the_method": {"known_error": "We have no test on bands as narrow as its holes', whose masses depend strongly on the functional, and whose real carriers often hop as small polarons, while in our tests the electrons' masses of 12 semiconductors were 8% off HSE06's."}}, "run_times": {"this_property": ["r²SCAN single point with band energies, 2 runs (18 atoms, 48 k-points): 18 s (bands at 1 k-point) and 43 s (bands at 35 k-points) on 4 vCPUs (Intel Xeon).", "r²SCAN single point with band energies, 4 runs (18 atoms, 48 k-points): from 19 s (bands at 216 k-points) to 53 s (bands at 320 k-points) on 16 vCPUs, summing to 2.7 min.", "BoltzTraP2, band interpolation and Boltzmann transport (18 atoms, 7 bands, 465 irreducible k-points): 5 s on 4 vCPUs (AMD EPYC).", "Together these used 48 vCPU-minutes."]}}